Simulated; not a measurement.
{"formula": "Li4IBr2Cl", "space_group": "Pmn2_1", "property": "band gap", "method": {"name": "HSE06, without phonons or spin–orbit coupling, but for the values that name the coupling", "program": "dft"}, "notes": ["The change that spin–orbit coupling makes to the gap is from HSE06 made self-consistent with it.", "Coordinates of k are in the reciprocal axes of the conventional cell."], "values": {"band_gap_eV": 5.93, "gap_type": "direct", "valence_top_at": "Γ", "conduction_bottom_at": "Γ", "least_direct_gap_eV": 5.93, "band_gap_with_spin_orbit_eV": 5.68, "least_direct_gap_with_spin_orbit_eV": 5.68}, "structure": {"cell": {"a": 8.284, "b": 7.237, "c": 6.678}, "sites": [["Li", "2a", 0, 0.1442, 0], ["Li", "2a", 0, 0.8005, 0.4355], ["Li", "4b", 0.2276, 0.6653, 0.9578], ["I", "2a", 0, 0.1535, 0.5836], ["Br", "4b", 0.2477, 0.338, 0.0819], ["Cl", "2a", 0, 0.8231, 0.0827]], "relaxed_in": "r²SCAN+rVV10", "starting_structure": "a calculated one from the Alexandria database"}, "ground_state": {"method": "r²SCAN+rVV10", "program": "dft", "energy_above_hull_meV_per_atom": 18, "band_gap_eV": 5.38, "band_gap_with_spin_orbit_eV": 5.15, "magnetic_order": "none"}, "notes_on_the_results": {"notes": ["The valence bands are as high at a point near k = (0, 0, 0.23), to within 0.01 eV."], "on_the_method": {"known_error": "In our tests on ten ionic halides to which it gave 4 to 6 eV, HSE06 was 1.1 to 2.6 eV narrower than the measured band gap."}}, "run_times": {"this_property": ["HSE06 single point with band energies, 2 runs (16 atoms): 22 s (12 k-points, bands at 1 k-point) and 27 s (3×3×3 k-mesh, bands at 9 k-points) on 16 vCPUs (Intel Xeon).", "HSE06+SOC single point with band energies (16 atoms, 12 k-points, bands at 1 k-point): 70 s on 16 vCPUs (Intel Xeon).", "Together these used 32 vCPU-minutes."]}}